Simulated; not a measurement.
{"material": "amorphous Pb₅₀Bi₂₀Ba₁₀Te₂₀ oxide", "nominal_atomic_percent": {"Ba": 4.35, "Bi": 8.7, "O": 56.52, "Pb": 21.74, "Te": 8.7}, "how_its_cells_were_made": "The learned potential PET-MAD-S 1.6 cooled 6 melts of about 100 atoms (starting temperature 3900 to 4400 K) at 86 to 96 K/ps, with its pressure corrected to DFT's, to 45% of their starting temperature, and then to 300 K in a few ps. VASP, in r²SCAN+rVV10 without spin, then relaxed each glass's atoms and volume at 0 K. Springs kept the hot anions from pairing. So fast a quench leaves more disorder than a real glass has, and the composition may really crystallise or unmix.", "cell": "Number 2 of 6. One cell's values scatter about the glass's.", "atoms_in_the_cell": {"Ba": 4, "Bi": 10, "O": 57, "Pb": 22, "Te": 8}, "structure": {"method": "A learned potential's quench, last relaxed in r²SCAN+rVV10 by our DFT code.", "cubic_cell_side_angstrom": 12.837, "positions_angstrom": {"Ba": [[7.51, 7.92, 5.53], [0.24, 4.14, 3.61], [4.03, 1.42, 6.97], [7.46, 6.01, 10.62]], "Bi": [[3.87, 2.35, 3.14], [2.66, 11.47, 3.68], [1.66, 1.11, 0.95], [11.14, 6.4, 11.01], [12.19, 11.02, 8.35], [3.82, 1.86, 11.24], [6.35, 11.04, 8.98], [4.31, 11.81, 0.23], [10.85, 7.47, 2.32], [0.02, 0.1, 5.53]], "O": [[6.5, 0.33, 6.46], [1.18, 9.82, 3.48], [3.67, 0.68, 4.34], [2.57, 6.66, 8.29], [3.86, 1.3, 1.27], [7.55, 9.76, 10.33], [1.95, 2.69, 2.46], [5.43, 0.18, 11.26], [1.03, 12.24, 8.36], [12.42, 10.2, 6.34], [10.71, 5.55, 0.78], [2.99, 1.4, 9.4], [12.37, 6.6, 3.32], [10.89, 12.54, 9.9], [11.3, 9.16, 3.76], [2.55, 3.86, 5.38], [10.26, 7.74, 6.35], [0.02, 4.68, 6.33], [8.73, 12.33, 11.83], [10.66, 10.4, 11.75], [12.34, 3.27, 0.92], [11.93, 1.87, 4.82], [4.43, 11.62, 7.57], [6.13, 3.35, 5.91], [4.68, 8.22, 4.58], [9.7, 4.94, 10.24], [8.44, 5.57, 6.22], [11.3, 12.0, 4.31], [11.17, 7.15, 8.99], [9.31, 7.87, 11.16], [12.41, 4.4, 10.69], [6.88, 8.96, 2.99], [0.92, 12.61, 3.5], [11.15, 12.42, 7.13], [10.62, 2.47, 8.18], [8.0, 4.42, 1.3], [5.46, 6.08, 6.37], [4.53, 3.94, 8.09], [2.64, 11.65, 1.62], [2.84, 0.07, 12.01], [1.21, 2.2, 7.16], [3.56, 10.06, 12.04], [0.59, 7.36, 10.72], [10.49, 3.6, 2.9], [4.77, 7.46, 1.88], [9.18, 1.48, 5.58], [4.86, 9.65, 9.53], [6.31, 3.94, 11.87], [5.24, 6.66, 9.44], [6.56, 5.92, 3.57], [7.38, 1.76, 0.45], [6.93, 10.0, 7.24], [9.12, 6.74, 3.29], [1.62, 9.61, 9.9], [8.44, 7.14, 8.35], [3.18, 7.52, 11.26], [1.84, 2.51, 12.11]], "Pb": [[5.65, 11.23, 5.81], [10.36, 10.27, 5.52], [3.46, 5.45, 9.89], [10.22, 1.09, 3.6], [5.16, 8.57, 11.43], [8.54, 9.6, 12.33], [9.4, 9.04, 9.19], [7.37, 1.18, 11.11], [0.32, 8.27, 4.86], [10.7, 3.02, 10.38], [12.37, 10.91, 2.51], [9.35, 0.64, 7.82], [8.39, 4.67, 4.11], [7.36, 6.89, 1.77], [4.47, 5.92, 4.22], [3.07, 11.5, 9.54], [0.64, 7.8, 8.46], [0.93, 4.5, 12.43], [4.4, 7.97, 7.81], [10.77, 3.39, 6.21], [7.08, 1.54, 4.84], [0.75, 1.45, 9.27]], "Te": [[10.49, 3.71, 1.02], [6.53, 3.38, 0.79], [9.9, 6.28, 7.45], [5.01, 8.99, 2.89], [1.74, 8.7, 11.55], [6.12, 4.59, 7.34], [10.61, 12.27, 11.72], [1.65, 4.06, 6.99]]}}, "density": {"method": "The volume that VASP's r²SCAN+rVV10 gave after the learned potential's quench.", "known_error": "It was 4% from the measured density (root mean square) in 45 oxide glasses and dense films.", "g_per_cm3": 7.17}, "thermal_conductivity": {"method": "Calculated by the harmonic theory of Allen and Feldman, in r²SCAN+rVV10 without spin, by our plane-wave PAW DFT code. That relaxed the cell's atoms again at its volume, to 0.003 eV/Å, and found its force constants by perturbation theory, at 500 eV and Γ. They were interpolated to 4×4×4 wavevectors, with the long-ranged forces of the Born charges. A mode's diffusivity sums its couplings to the others by the heat flux, and we gave that sum's delta function a Gaussian's standard deviation of 0.6 meV, which is four spacings of the lower half of the modes. The modes have Bose–Einstein statistics, and the structure is frozen at every temperature. Anharmonicity, the long free paths of sound waves, any electrons' heat and a film's interfaces are left out.", "known_error": "It usually reads low, and it failed its check on films. For about 55 bulk oxide glasses at room temperature, it gave a median 0.8 of the measured value, and 0.65 to 1.1 for eight in ten. About a quarter of those were measured as diffusivities, which we multiplied by our own heat capacities. For 19 oxide and nitride films the median was 0.8 too, but that range was 0.5 to 1.6, and it predicted the changes between one laboratory's films no better than assuming none. In–Zn and In–Ga–Zn oxides read 0.45 to 0.75, and no oxide of Hf or Zr could be checked. Other temperatures are nearly unchecked, and the cold values can be much lower still, as Si₃N₄'s was at 100 K.", "at_300_k_w_per_m_k": 0.288, "along_x_y_and_z_at_300_k_w_per_m_k": [0.3, 0.312, 0.253], "by_temperature_w_per_m_k": {"100 K": 0.184, "150 K": 0.226, "200 K": 0.255, "250 K": 0.275, "300 K": 0.288, "400 K": 0.304, "500 K": 0.313, "600 K": 0.318}}, "dielectric_response": {"method": "Perturbation theory in r²SCAN+rVV10 by our DFT code, on a shifted 2×2×2 mesh, with the ions' part from the harmonic modes at Γ. One soft mode can dominate that part in a cell.", "known_error": "These weren't themselves checked against measurements. In 356 oxide cells both constants were a median 2% above those of a method in VASP, whose static constant erred by about 25% against measured oxides. That one was 1.6 to 1.8 times too high for five of nine films with much La or Zr, and only 0.4 to 0.6 of the four highest measured constants, those of Nb₂O₅, SrTa₂O₆, LaLuO₃ and a bismuth borate.", "electronic_dielectric_constant": 4.52, "static_dielectric_constant": 17.2, "mean_born_charges_e": {"Ba": 2.8, "Bi": 3.58, "O": -2.31, "Pb": 2.7, "Te": 3.15}}, "run_times": ["r²SCAN+rVV10 relaxation, perturbation theory with a field and Allen–Feldman sums in our DFT code (101 atoms): 2,277 s on 16 vCPUs (AMD EPYC)."]}